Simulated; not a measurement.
{"formula": "C20H12ClO2PS", "space_group": "P-1", "property": "effective masses", "method": {"name": "r²SCAN+rVV10 without spin–orbit coupling or phonons, as the bare bands' conductivity masses, averaged over each edge's carriers at 300 K", "program": "The DFT code and BoltzTraP2 26.3.1"}, "notes": ["A carrier's mass is the harmonic mean over directions.", "The distance to the next band is the least at one k-point, among the states within 0.1 eV of the edge.", "A density-of-states mass gives the effective density of states at 300 K, and can lie under the conductivity mass where a band isn't parabolic.", "Values are capped at 50 mₑ. A heavier mass is only rough, and the interpolation's noise can make it far too light.", "Coordinates of k are in the reciprocal axes of the conventional cell.", "The remaining notes are on the crystal's structure and ground state.", "In a crystal of molecules, the gap in r²SCAN+rVV10 was typically 35 to 45% narrower than by G₀W₀ in our tests."], "structure": {"cell": {"a": 8.61, "b": 8.865, "c": 11.279, "alpha": 74.26, "beta": 88.2, "gamma": 75.42}, "sites": [["C", "2i", 0.0051, 0.1897, 0.344], ["C", "2i", 0.0245, 0.6967, 0.5906], ["C", "2i", 0.0738, 0.2838, 0.5127], ["C", "2i", 0.1353, 0.0506, 0.3787], ["C", "2i", 0.1583, 0.2488, 0.0226], ["C", "2i", 0.1711, 0.9269, 0.3166], ["C", "2i", 0.1944, 0.95, 0.0665], ["C", "2i", 0.1919, 0.3892, 0.9522], ["C", "2i", 0.2002, 0.1498, 0.5493], ["C", "2i", 0.2255, 0.0992, 0.9971], ["C", "2i", 0.234, 0.0305, 0.4843], ["C", "2i", 0.2648, 0.8089, 0.0345], ["C", "2i", 0.2917, 0.7878, 0.3624], ["C", "2i", 0.294, 0.3871, 0.8525], ["C", "2i", 0.3294, 0.0971, 0.8957], ["C", "2i", 0.3614, 0.8904, 0.5235], ["C", "2i", 0.3684, 0.8072, 0.9355], ["C", "2i", 0.3604, 0.2433, 0.825], ["C", "2i", 0.3898, 0.7697, 0.4653], ["C", "2i", 0.4, 0.9487, 0.8683], ["H", "2i", 0.048, 0.3729, 0.5649], ["H", "2i", 0.0737, 0.796, 0.7336], ["H", "2i", 0.0814, 0.2518, 0.1003], ["H", "2i", 0.1255, 0.5914, 0.6185], ["H", "2i", 0.1416, 0.502, 0.9753], ["H", "2i", 0.2754, 0.1325, 0.6296], ["H", "2i", 0.3222, 0.4978, 0.7988], ["H", "2i", 0.4241, 0.6924, 0.9168], ["H", "2i", 0.4361, 0.8773, 0.6029], ["H", "2i", 0.4399, 0.2395, 0.749], ["H", "2i", 0.4831, 0.9481, 0.7938], ["H", "2i", 0.485, 0.6601, 0.4977], ["P", "2i", 0.1912, 0.606, 0.2401], ["O", "2i", 0.2372, 0.6631, 0.0947], ["O", "2i", 0.3269, 0.6629, 0.3083], ["S", "2i", 0.0552, 0.9374, 0.1859], ["Cl", "2i", 0.3442, 0.3673, 0.2632]], "relaxed_in": "r²SCAN+rVV10", "starting_structure": "a measured one from the Crystallography Open Database"}, "values": {"electron_mass_mₑ": 8.2, "electron_masses_by_direction_mₑ": {"at 19° from a": 4.2, "at 18° from [10−1]": 8.3, "at 2° from the normal to the ac plane": "over 50"}, "electron_density_of_states_mass_mₑ": 7.2, "effective_density_of_conduction_states_at_300_K_per_cm3": 4.8e+20, "conduction_bottom_at": "zone-boundary point k = (0.5, 0, −0.5)", "distance_to_the_next_conduction_band_eV": 0.04, "hole_mass_mₑ": 26, "hole_masses_by_direction_mₑ": {"at 9° from [10−1]": 12, "at 5° from [1−11]": 49, "at 19° from [110]": "over 50"}, "hole_density_of_states_mass_mₑ": 12, "effective_density_of_valence_states_at_300_K_per_cm3": 9.9e+20, "valence_top_at": "zone-boundary point k = (0, 0.5, 0)", "distance_to_the_next_valence_band_eV": 0.18}, "ground_state": {"method": "r²SCAN+rVV10", "program": "dft", "energy_above_hull_meV_per_atom": 210, "magnetic_order": "none"}, "notes_on_the_results": {"notes": ["Electrons, whose edge lies at the zone-boundary point k = (0.5, 0, −0.5): 4.21 mₑ at 19° from a, 8.35 at 18° from [10−1] and 120 at 2° from the normal to the ac plane, with a harmonic mean of 8.21. Their density-of-states mass, with all bands and valleys, is 7.19 mₑ. At the edge's own wavevector, the next band lies 0.22 eV higher. Among the states within 0.1 eV of the edge, that vertical distance falls to about 0.04 eV.", "Holes, whose edge lies at the zone-boundary point k = (0, 0.5, 0): 11.6 mₑ at 9° from [10−1], 49.3 at 5° from [1−11] and 91 at 19° from [110], with a harmonic mean of 25.6. Their density-of-states mass, with all bands and valleys, is 11.6 mₑ. At the edge's own wavevector, the next band lies 0.27 eV lower. Among the states within 0.1 eV of the edge, that vertical distance falls to about 0.18 eV."], "on_the_method": {"known_error": "We have no test on crystals of molecules or on bands as narrow as its electrons' and holes', whose masses depend strongly on the functional, and whose real carriers often hop as small polarons."}}, "run_times": {"this_property": ["r²SCAN+rVV10 single point with band energies, 5 runs (74 atoms, 12 k-points): from 16 s (bands at 38 k-points) to 2.2 min (bands at 320 k-points) on 16 vCPUs, summing to 5.7 min.", "BoltzTraP2, band interpolation and Boltzmann transport (74 atoms, 8 bands, 337 irreducible k-points): 3 s on 4 vCPUs (Intel Xeon).", "Together these used 91 vCPU-minutes."]}}